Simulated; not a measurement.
{"formula": "V4BC2", "space_group": "Cmcm", "property": "orbital make-up of the electronic states", "method": {"name": "r²SCAN, with Löwdin's projections of the states", "program": "our DFT code", "known_error": "In our tests on 61 crystals, our DFT code and VASP agreed within 0.05 eV on a centre and 1 point on a share nine times in ten, but another choice of orbitals often changes a share by 10 to 60% of itself, and typically moves a centre by 0.1 eV, or by 0.3 for an early metal's d and 0.7 for a metal's p."}, "notes": ["Our DFT code projects the states on free atoms' orbitals, made orthogonal by Löwdin's method, and our own script averages over energy, so counts and shares are approximate.", "A shell's centre is the mean energy of the middle 80% of its filled states, over all its element's atoms, and its marks are the means around their 10% and 90% points. Its count includes its share of the bonds, so a formally empty shell has one too.", "Energies are from the Fermi level, and states are counted down to −17 eV. A shell may have gaps between its marks, so its centre is a mean and needn't be a level. Weight in a distant band can pull a mark far out, and the centre too.", "Densities of states are of both spins, and are converged to about 5%, except beside narrow peaks and in dips. Those at the Fermi level are averaged over about 0.1 eV, so beside a steep edge they take in its tail.", "The rest of the states lies in shells that aren't named, such as most elements' outer s, or in no orbital, as between the atoms. Most metals' empty p shells aren't projected on, so their neighbours' counts and shares take in part of that weight."], "structure": {"cell": {"a": 2.955, "b": 9.503, "c": 9.791}, "sites": [["V", "4a", 0, 0, 0], ["V", "4c", 0, 0.4449, 0.25], ["V", "8f", 0, 0.2704, 0.6172], ["B", "4c", 0, 0.1042, 0.25], ["C", "8f", 0, 0.3625, 0.0642]], "relaxed_in": "r²SCAN", "starting_structure": "a calculated one from the Alexandria database"}, "values": {"filled_shells": {"V 3d": {"electrons_per_atom": 3.8, "centre_eV": -2.79, "lower_mark_eV": -6.7, "upper_mark_eV": -0.5}, "B 2p": {"electrons_per_atom": 2.7, "centre_eV": -3.18, "lower_mark_eV": -5.6, "upper_mark_eV": -1.8}, "C 2p": {"electrons_per_atom": 3.3, "centre_eV": -4.55, "lower_mark_eV": -6.2, "upper_mark_eV": -2.9}}, "states_at_the_fermi_level_per_eV_per_atom": 0.45, "mean_states_per_eV_per_atom_in_ranges_from_the_fermi_level": {"−1.5 to 0 eV": 0.48, "−0.3 to 0 eV": 0.47, "0 to 0.3 eV": 0.44, "0 to 1.5 eV": 0.68}, "shares_at_the_fermi_level_percent": {"V 3d": 92, "C 2p": 3, "B 2p": 2, "the rest": 2}, "states_at_the_fermi_level_per_eV_per_atom_of_its_element": {"V 3d": 0.72, "B 2p": 0.057, "C 2p": 0.052}}, "ground_state": {"method": "r²SCAN", "program": "our DFT code", "energy_above_hull_meV_per_atom": 52, "magnetic_order": "none"}, "notes_on_the_results": {"notes": ["Within 1.5 eV of the Fermi level the density of states, per eV and atom and averaged over about 0.1 eV, is highest (1.09) at the upper end of that range. Within 1.5 eV of the Fermi level it is lowest (0.33) at −0.30 eV."]}, "run_times": {"this_property": ["Our DFT code, r²SCAN single point with density of states (14 atoms, 676 k-points, 3,703-point k-mesh for the density of states): 46 s on 16 vCPUs (AMD EPYC)."]}}